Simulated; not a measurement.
{"formula": "LaIn6Bi", "space_group": "Cmmm", "property": "Bader charges", "method": {"name": "r²SCAN, with Bader's analysis of the density", "program": "our DFT code", "known_error": "In our tests on over 100 crystals, our DFT code's and VASP's mean charges of an element differed by 0.01 e in the median, and by about 0.3 e at most, in perchlorates, where our DFT code's match a calculation with all the electrons."}, "notes": ["A Bader charge is not an oxidation state: in a salt it's usually smaller, and in an alloy it also counts how the atoms share the space.", "Our own script averages the atoms' charges, and gives any maximum of the density on a bond between two like atoms of a non-metal or metalloid to those atoms.", "Electrons between the atoms, as in an electride, count as an atom's unless the density has a maximum there.", "The values leave out spin–orbit coupling."], "values": {"mean_charges_e": {"La": 1.29, "In": -0.13, "Bi": -0.48}, "mean_basin_volumes_Å3": {"La": 24.6, "In": 27.8, "Bi": 32.3}}, "structure": {"cell": {"a": 7.02, "b": 11.465, "c": 5.559}, "sites": [["La", "2a", 0, 0, 0], ["In", "4e", 0.25, 0.25, 0], ["In", "4h", 0.2876, 0, 0.5], ["In", "4j", 0, 0.2157, 0.5], ["Bi", "2b", 0.5, 0, 0]], "relaxed_in": "r²SCAN", "starting_structure": "a calculated one from the Alexandria database"}, "ground_state": {"method": "r²SCAN", "program": "our DFT code", "energy_above_hull_meV_per_atom": 119, "magnetic_order": "none"}, "run_times": {"this_property": ["Our DFT code, r²SCAN single point with Bader charges (8 atoms, 420 k-points): 47 s on 4 vCPUs (Intel Xeon)."]}}